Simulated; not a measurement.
{"formula": "Sc3Mg3Pd2Pt", "space_group": "P-62m", "property": "Bader charges", "method": {"name": "r²SCAN, with Bader's analysis of the density", "program": "our DFT code", "known_error": "In our tests on over 100 crystals, our DFT code's and VASP's mean charges of an element differed by 0.01 e in the median, and by about 0.3 e at most, in perchlorates, where our DFT code's match a calculation with all the electrons."}, "notes": ["A Bader charge is not an oxidation state: in a salt it's usually smaller, and in an alloy it also counts how the atoms share the space.", "Our own script averages the atoms' charges, and gives any maximum of the density on a bond between two like atoms of a non-metal or metalloid to those atoms.", "Electrons between the atoms, as in an electride, count as an atom's unless the density has a maximum there.", "The values leave out spin–orbit coupling."], "values": {"mean_charges_e": {"Sc": 1.55, "Mg": 1.46, "Pd": -2.73, "Pt": -3.59}, "mean_basin_volumes_Å3": {"Sc": 12.6, "Mg": 6.6, "Pd": 36.4, "Pt": 41.9}}, "structure": {"cell": {"a": 7.065, "c": 3.984}, "sites": [["Sc", "3f", 0.4047, 0, 0], ["Mg", "3g", 0.7485, 0, 0.5], ["Pd", "2d", "1/3", "2/3", 0.5], ["Pt", "1a", 0, 0, 0]], "relaxed_in": "r²SCAN", "starting_structure": "a calculated one from the Open Quantum Materials Database"}, "ground_state": {"method": "r²SCAN", "program": "our DFT code", "energy_above_hull_meV_per_atom": 23, "magnetic_order": "none"}, "run_times": {"this_property": ["Our DFT code, r²SCAN single point with Bader charges (9 atoms, 588 k-points): 26 s on 4 vCPUs (AMD EPYC)."]}}